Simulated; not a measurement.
{"step": "HCOOH* → HCO* + OH*", "covered_by": "Cl*, 6 in the cell, or 5.9 a nm²", "face": "Ru(0001)", "about": "Part of a network of reactions for the thermal atomic layer deposition of Ru on itself. The slab was cut from the crystal at rev-vdW-DF2's lattice (a = 2.711, c = 4.276 Å), and is 6.4 Å thick, with its lowest 50% of atoms held. In rev-vdW-DF2's tests of this slab with Cl, CO and an adatom, a finer k-mesh than the energies' moved an energy of adsorption by up to 0.01 eV (0.5%), a wider cell (where the site was the same) by 0.01 eV (0.6%), and more held layers by 0.07 eV (3.3%), where the percentages are of those energies' mean size.", "method": "Plane-wave PAW DFT in our DFT code. rev-vdW-DF2 made the structures and vibrations, from starts that learned potentials proposed, and r²SCAN+rVV10, optB88-vdW and RPBE are single points on those structures. optB88-vdW is close kin to rev-vdW-DF2, so their agreement shows little. RPBE has no dispersion, so it binds large fragments too weakly, to the slab and to each other. A star marks what is adsorbed. Energies are electronic, with no zero-point energy unless they say so. PET-MAD ran with D3 dispersion. The slab is Ru64, with its lowest 32 atoms held, in a cell of 1.02 nm² by 22.5 Å, with a dipole correction. Its k-mesh is 2×2 shifted for structures and 3×3 shifted for energies, which are extrapolated from a Gaussian smearing of 0.2 eV. Each energy had a search for lower electronic states. rev-vdW-DF2's also tested for a magnet, and the other methods have spin only where it found one. In a bond or a structure the slab's atoms are marked (s) and the layer's (l), and z is from the slab's highest atom under the layer alone. Atoms count as bonded within 1.22 times the sum of their covalent radii plus 0.1 Å, and hollows of different stacking aren't told apart. Wavenumbers are with the slab held still, so by the reduced mass the stretch of a bond to one of its atoms is too low, by up to about half where that atom is much the lighter. The layer is held still too, so the stretch of a heavy atom's bond to one of its light atoms can be several times too low. The layer's copies are spectators, and whatever the equation names is added to them. Every structure has that same count, which stay whole on the slab but are arranged anew, and its energy is taken against the layer alone, as its own search arranged it, which needn't be the lowest way. What is added can squeeze the spectators into the rest of a small cell, which can cost more than on a wide face at this coverage. Only a metal atom that is added, bare or in a complex, may bond to spectators, and not if one of its ligands is their like. Any other bond to one counts as another species, and so as another step. Whether such a layer would form, or last at a process's temperature, isn't tested here. Each reactant and product is at its lowest found, in a cell of its own with the whole layer.", "the_layer_alone_in_rev-vdW-DF2": {"copies_by_their_bonds": {"Cl to 3 Ru": 4, "Cl to 2 Ru": 2}}, "search": "The learned potential PET-MAD began 18 scans and 40 guesses with the bonds half made, tried tops in 64 further arrangements of the spectators, and refined the lowest. DFT tried 3 of its lowest paths, and a lower one may exist. Moves between sites, of the spectators too, are taken to be faster than the step.", "known_errors": ["Against 15 barriers of small molecules on Ru, Rh, Ir and NiAl, derived from measurements (three are those of functionals that match molecular beams, one of them RPBE), the mean absolute error was 0.41 eV (46% of the mean size) in rev-vdW-DF2, 0.50 (55%) in r²SCAN+rVV10, 0.35 (39%) in optB88-vdW and 0.16 (18%) in RPBE. On average rev-vdW-DF2 put the 7 from the gas 0.56 eV (77%) too low, the 5 splittings on the surface 0.29 eV (31%) too low and the 3 recombinations 0.28 eV (22%) too high. In rev-vdW-DF2, 29 differences between them of over 0.2 eV (0.87 on average) were 58% off, and 86% had the right sign. So rev-vdW-DF2 missed our pass mark (0.2 eV and 25%, with differences under 50% off and 85% right in sign). RPBE met it. Trends between faces are barely tested. No measured case had a halogen, a precursor or a large ligand, or was on Mo or a silicide.", "That check is of clean faces. Among spectators only two values were checked, water's binding among O on Ru and CO's barrier to burning among O on Rh (with 0.44 of a layer, against the measured 0.5), and the mean absolute error was 0.18 eV (20% of the mean size) in rev-vdW-DF2, 0.33 (37%) in r²SCAN+rVV10, 0.18 (21%) in optB88-vdW and 0.27 (30%) in RPBE. These are too few for a pass.", "A lower arrangement may exist. A fragment that is no step's reactant has seldom had such a start.", "Of 161 random states and tops on covered faces, a search twice as long from another seed found one lower by over 0.1 eV for 29 (18%), by 1.12 eV at most, and only a higher one for 25. It found one for 1 of the 2 that had none.", "In 14 random cases with no spin in the narrower cells, VASP's r²SCAN+rVV10 gave the saddles' heights over their two ends within 0.008 eV of this program's on average (1.0% of their mean size), and 0.04 eV at worst."], "outcome": "The top is a saddle that was converged on DFT's forces, with a negative curvature along its mode. DFT relaxations from its two sides gave the structures before and after it. Those could stop at 0.05 eV/Å, so either may be a shelf and no true minimum.", "top_above_the_reactants_eV": {"covered": {"rev-vdW-DF2": 0.9, "r²SCAN+rVV10": 0.95, "optB88-vdW": 0.89, "RPBE": 1.22, "range": "0.33 eV, 33% of their mean size (0.06 eV without RPBE)"}, "clean": {"rev-vdW-DF2": 0.26, "r²SCAN+rVV10": 0.23, "optB88-vdW": 0.25, "RPBE": 0.57}}, "top_above_the_free_molecule_eV": {"covered": {"rev-vdW-DF2": 0.06, "r²SCAN+rVV10": -0.08, "optB88-vdW": -0.05, "RPBE": 1.17, "range": "1.25 eV, 368% of their mean size (0.14 eV without RPBE)", "signs": "differ"}, "clean": {"rev-vdW-DF2": -0.58, "r²SCAN+rVV10": -0.79, "optB88-vdW": -0.61, "RPBE": 0.38}}, "top_above_the_products_eV": {"covered": {"rev-vdW-DF2": 0.79, "r²SCAN+rVV10": 0.81, "optB88-vdW": 0.78, "RPBE": 0.8, "range": "0.03 eV, 4% of their mean size (0.03 eV without RPBE)"}, "clean": {"rev-vdW-DF2": 0.77, "r²SCAN+rVV10": 0.88, "optB88-vdW": 0.71, "RPBE": 0.62}}, "reaction_energy_eV": {"covered": {"rev-vdW-DF2": 0.12, "r²SCAN+rVV10": 0.14, "optB88-vdW": 0.11, "RPBE": 0.42, "range": "0.31 eV, 157% of their mean size (0.03 eV without RPBE)", "signs": "agree"}, "clean": {"rev-vdW-DF2": -0.51, "r²SCAN+rVV10": -0.65, "optB88-vdW": -0.46, "RPBE": -0.05}}, "rise_of_the_top_from_the_clean_face_eV": {"rev-vdW-DF2": 0.64, "r²SCAN+rVV10": 0.71, "optB88-vdW": 0.56, "RPBE": 0.79, "range": "0.23 eV, 34% of their mean size (0.15 eV without RPBE)", "signs": "agree"}, "rates": {"about": "By transition-state theory, at kT/h over the highest in free energy of the top and the two sides, with no tunnelling, diffusion or count of equivalent paths. Where two fragments meet, a constant is per site, and is to be multiplied by both coverages. The adsorbate's atoms vibrate harmonically on a rigid slab, with imaginary modes and those under 50 cm⁻¹ raised to that, which understates the entropy of what is loosely bound. They leave out the layer's own vibrations and the entropy of its arrangements.", "°C": [200, 300, 400], "forward": {"rev-vdW-DF2_zero_point_change_to_the_top_eV": -0.07, "rev-vdW-DF2_prefactor_over_the_top_at_300_°C_per_s": "8.5e+11", "log10_rate_constant_per_s": {"rev-vdW-DF2": [3.0, 4.6, 5.7], "r²SCAN+rVV10": [2.5, 4.2, 5.4], "optB88-vdW": [3.2, 4.7, 5.8], "RPBE": [-0.4, 1.8, 3.3], "range": [3.6, 2.9, 2.5], "range_without_RPBE": [0.7, 0.5, 0.4]}}, "backward": {"rev-vdW-DF2_zero_point_change_to_the_top_eV": 0.01, "rev-vdW-DF2_prefactor_over_the_top_at_300_°C_per_s": "4.8e+12", "log10_rate_constant_per_s": {"rev-vdW-DF2": [4.2, 5.7, 6.7], "r²SCAN+rVV10": [3.9, 5.4, 6.5], "optB88-vdW": [4.2, 5.7, 6.8], "RPBE": [4.0, 5.5, 6.6], "range": [0.3, 0.3, 0.3], "range_without_RPBE": [0.3, 0.3, 0.3]}}, "from_the_gas": {"about": "Of an ideal gas that is trapped at every collision, and then either leaves or takes this step, on 15 sites a nm². It assumes a free way to where the path begins, which may be a ready hole in the layer, so the real chance may be orders of magnitude lower.", "collisions_per_site_and_s_at_10_Pa": [12000.0, 11000.0, 10000.0], "log10_chance_per_collision_if_the_way_in_is_free": {"rev-vdW-DF2": [-5.5, -5.3, -5.2], "r²SCAN+rVV10": [-4.0, -4.1, -4.1], "optB88-vdW": [-4.3, -4.3, -4.3], "RPBE": [-17.3, -15.1, -13.5], "range": [13.3, 11.0, 9.4], "range_without_RPBE": [1.5, 1.2, 1.1]}}}, "in_rev-vdW-DF2": {"apart": {"HCOOH*": "O to 1 Ru", "HCO*": "C to 3 Ru; O to 1 Ru", "OH*": "O to 2 Ru"}, "along_the_path": {"before": {"eV_against_the_top_on_the_structures_mesh": -0.23, "parting_C2–O4_Å": 1.5, "bonded": "O to 1 Ru (×2); C to 1 Ru"}, "top": {"eV_against_the_top_on_the_structures_mesh": 0.0, "parting_C2–O4_Å": 2.04, "bonded": "O to 1 Ru (×2); C to 1 Ru"}, "after": {"eV_against_the_top_on_the_structures_mesh": -0.41, "parting_C2–O4_Å": 3.42, "bonded": "O to 1 Ru (×2); C to 3 Ru"}}, "at_the_top": {"bonds_to_the_slab_Å": {"O1–Ru(s)": [2.07], "C2–Ru(s)": [2.1], "O4–Ru(s)": [2.03]}, "own_bonds_Å": {"O1–C2": 1.27, "C2–H3": 1.1, "O4–H5": 0.98}, "bader_charge_e": -0.67, "bader_charges_e": {"O1": -1.07, "C2": 0.72, "H3": 0.1, "O4": -0.96, "H5": 0.54}, "work_function_eV": {"the_layer_alone": 5.26, "with_it": 5.25}, "wavenumbers_cm-1": "227i 143 171 249 355 389 429 542 606 770 866 1220 1359 2938 3581", "to_the_nearest_spectators_Å": ["C2–Cl(l) 2.92", "O4–Cl(l) 3.04", "H5–Cl(l) 3.16"], "structure_Å": "O1 0.00 0.00 2.02; C2 0.33 1.22 2.02; H3 0.59 1.67 3.00; O4 -1.48 2.14 2.04; H5 -2.05 1.42 2.40; Ru(s) -0.19 -0.17 -0.03; Ru(s) 1.11 2.16 0.31; Ru(s) -1.59 2.17 0.01; Cl(l) 1.80 3.75 2.07; Cl(l) -1.66 5.17 1.95; Cl(l) -3.53 -1.35 2.04"}}, "doubts": ["The barrier to getting through the layer from the gas has no estimate here, and may be what limits this step.", "Some of these results are doubtful; see the notes after them."], "notes_on_the_results": {"doubts": ["In rev-vdW-DF2 2 of 5 starts of HCO* on the clean face didn't stay as they were. The lowest of those became CO* + H*, 1.00 eV below the given state, which may be short-lived."]}, "run_times": ["a search for a fragment's layers with the learned potential PET-MAD (77 atoms): 969 s on 16 vCPUs (AMD EPYC).", "anneals by molecular dynamics, and relaxations with a learned potential, and not DFT (70 atoms): 92 s on one shared H100.", "relaxations with a learned potential, and not DFT (70 atoms): 1 s on one shared H100.", "rev-vdW-DF2 relaxation of a slab in our DFT code, 5 runs (70 atoms): 33 to 93 s each on 16 vCPUs (AMD EPYC).", "rev-vdW-DF2 single point on a slab in our DFT code, with a search for lower electronic states, 3 runs (70 to 75 atoms): 41 to 247 s each on 16 vCPUs (AMD EPYC, Intel Xeon).", "a search for a fragment's poses with the learned potential PET-MAD (69 atoms): 489 s on 16 vCPUs (AMD EPYC).", "a search for a step's saddles with the learned potential PET-MAD, 2 runs (69 to 75 atoms): 925 to 1,035 s each on 16 vCPUs (AMD EPYC, Intel Xeon).", "a search for a fragment's poses among spectators with the learned potential PET-MAD (75 atoms): 377 s on 16 vCPUs (AMD EPYC).", "rev-vdW-DF2 search for a saddle and its ends in our DFT code, with the learned potential PET-MAD choosing the steps (75 atoms): 1,113 s on 16 vCPUs (Intel Xeon).", "r²SCAN+rVV10 single point on a slab in our DFT code, with a search for lower electronic states, 2 runs (70 to 75 atoms): 159 to 351 s each on 16 vCPUs (Intel Xeon).", "optB88-vdW single point on a slab in our DFT code, with a search for lower electronic states, 2 runs (70 to 75 atoms): 43 to 70 s each on 16 vCPUs (AMD EPYC).", "RPBE single point on a slab in our DFT code, with a search for lower electronic states, 2 runs (70 to 75 atoms): 26 to 37 s each on 16 vCPUs (AMD EPYC).", "rev-vdW-DF2 force constants of an adsorbate by finite differences in our DFT code (75 atoms): 416 s on 16 vCPUs (AMD EPYC)."]}